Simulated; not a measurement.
{"formula": "BaFe2O(BO3)2", "space_group": "R32", "property": "effective masses", "method": {"name": "r²SCAN+U without spin–orbit coupling or phonons, as the bare bands' conductivity masses, averaged over each edge's carriers at 300 K", "program": "The DFT code and BoltzTraP2 26.3.1"}, "notes": ["A carrier's mass is the harmonic mean over directions.", "The distance to the next band is the least at one k-point, among the states within 0.1 eV of the edge.", "The masses are averaged over magnetic domains.", "The moments are held in their order, which a real crystal may have lost at 300 K. Another order, even of nearly the same energy, can halve or double a heavy mass.", "Values are capped at 50 mₑ. A heavier mass is only rough, and the interpolation's noise can make it far too light.", "These masses can depend strongly on the U, and with the same U two codes differed by a quarter in one of our tests. Real carriers in such a crystal may hop as small polarons, which are left out.", "The remaining notes are on the crystal's structure and ground state.", "In our tests on oxides, the gap in r²SCAN with a U missed measured ones by 0.5 eV on average, and was about as often too wide as too narrow.", "r²SCAN+U can choose the wrong magnetic order, or give one to a crystal that really has none."], "caution": "Some of these results are doubtful; see the notes after them.", "values": {"electron_mass_mₑ": 28, "electron_masses_by_direction_mₑ": {"in the ab plane": 20, "along c": "over 50"}, "electron_density_of_states_mass_mₑ": 26, "effective_density_of_conduction_states_at_300_K_per_cm3": 3.4e+21, "distance_to_the_next_conduction_band_of_its_spin_eV": 0.0, "hole_mass_mₑ": 9.5, "hole_masses_by_direction_mₑ": {"in the ab plane": 7.1, "along c": 27}, "hole_density_of_states_mass_mₑ": 9.5, "effective_density_of_valence_states_at_300_K_per_cm3": 7.4e+20, "distance_to_the_next_valence_band_of_its_spin_eV": 0.01}, "structure": {"cell": {"a": 5.148, "c": 25.485}, "sites": [["Ba", "3a", 0, 0, 0], ["Fe", "6c", 0, 0, 0.4303], ["B", "6c", 0, 0, 0.2658], ["O", "3b", 0, 0, 0.5], ["O", "18f", 0.0405, 0.4388, 0.9348]], "relaxed_in": "r²SCAN+U (U = 2.5 eV on Fe)", "starting_structure": "a calculated one from the Alexandria database"}, "ground_state": {"method": "r²SCAN+U", "program": "dft", "energy_above_hull_meV_per_atom": 61, "magnetic_order": "antiferromagnetic"}, "notes_on_the_results": {"notes": ["Electrons: 20.3 mₑ in the ab plane and 120 along c, with a harmonic mean of 28.1. Their density-of-states mass, with all bands and valleys, is 26.4 mₑ. At the edge's own wavevector, the next band of its spin lies 0.01 eV higher. Among the states within 0.1 eV of the edge, that vertical distance falls to zero.", "The magnetic cell is twice as large as the crystal's primitive cell. That folds the bands, so the next band can be the same one, brought from another wavevector.", "The remaining notes are on the crystal's structure and ground state.", "In its magnetic order, a distortion shifts atoms by up to 0.01 Å, which is averaged out in the structure that is given."], "on_the_method": {"known_error": "We have no test on magnets or on bands as narrow as its electrons' and holes', whose masses depend strongly on the functional and the U, and whose real carriers often hop as small polarons."}}, "run_times": {"this_property": ["r²SCAN+U single point with band energies, 5 runs (24 atoms, 120 k-points, spin-polarised): from 33 s (bands at 24 k-points) to 2.4 min (bands at 320 k-points) on 16 vCPUs (AMD EPYC), summing to 7.5 min.", "BoltzTraP2, band interpolation and Boltzmann transport (24 atoms, 22 bands, 275 irreducible k-points): 7 s on 4 vCPUs (Intel Xeon).", "Together these used 2.0 vCPU-hours."]}}